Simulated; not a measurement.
{"formula": "KCuPdO2", "space_group": "Imma", "property": "electric field gradients and quadrupole couplings", "method": {"name": "r²SCAN", "program": "dft", "known_error": "In our tests on 74 crystals, 83 quadrupole couplings of various elements lay typically 10% from the measured ones, and within 25% four times in five, though small ones can be far off."}, "notes": ["The gradients are for atoms at rest. Vzz is the tensor's principal value of largest size. A coupling is the size of eQVzz/h, for the isotope's tabulated quadrupole moment Q (Stone, IAEA, INDC(NDS)-0833, 2021).", "The remaining notes are on the crystal's structure and ground state.", "r²SCAN binds monovalent Cu in oxides too weakly against divalent Cu and the metal, by about 0.1 eV for each Cu atom in our test against measurement. So it makes Cu₂O unstable against CuO and Cu, though the real one is stable.", "r²SCAN puts Cu's and Ag's filled d levels too high, so such a compound's gap is typically 0.8 to 1.5 eV too narrow, and can close."], "values": {"sites": {"K": {"Vzz_1e21_V_per_m2": 2.3, "asymmetry": 0.44, "isotope": "39K", "quadrupole_coupling_size_MHz": 3.35, "highest_NQR_line_MHz": 1.73}, "Cu": {"Vzz_1e21_V_per_m2": -9.28, "asymmetry": 0.43, "Vzz_axis": "towards a neighbouring O", "isotope": "63Cu", "quadrupole_coupling_size_MHz": 49.3, "highest_NQR_line_MHz": 25.4}, "Pd": {"Vzz_1e21_V_per_m2": null}, "O": {"Vzz_1e21_V_per_m2": -6.85, "asymmetry": 0.03, "isotope": "17O", "quadrupole_coupling_size_MHz": 4.24, "highest_NQR_line_MHz": 1.27}}}, "structure": {"cell": {"a": 5.801, "b": 6.427, "c": 9.004}, "sites": [["K", "4e", 0, 0.25, 0.6095], ["Cu", "4a", 0, 0, 0], ["Pd", "4c", 0.25, 0.25, 0.25], ["O", "8h", 0, 0.0385, 0.1975]], "relaxed_in": "r²SCAN", "starting_structure": "a calculated one, made by putting other elements into a structure from the Materials Project or the Crystallography Open Database and relaxing it with the learned potential PET-OMat"}, "ground_state": {"method": "r²SCAN", "program": "dft", "energy_above_hull_meV_per_atom": 35, "magnetic_order": "none"}, "notes_on_the_results": {"notes": ["In 10²¹ V/m², Vzz comes out as −7.34 (asymmetry 0.46) at Pd. That isn't given as a value, since it's what is left of large parts that cancel, on which our codes have disagreed.", "By Löwdin's projections, Cu's d orbitals hold 9.60 electrons, and dxy + dx²−y² − (dxz + dyz)/2 − dz² is +0.35, with z along the axis of Vzz. These counts move charge from anions to cations, so they compare only between sites with like neighbours, and to about 0.03 electron. A positive imbalance makes Vzz more positive, but uneven p orbitals, which aren't counted, often outweigh it."]}, "run_times": {"this_property": ["r²SCAN single point with electric field gradients (10 atoms, 240 k-points): 24 s on 4 vCPUs (Intel Xeon).", "r²SCAN single point (10 atoms, 240 k-points): 21 s on 4 vCPUs (Intel Xeon).", "Together these used 3.0 vCPU-minutes."]}}